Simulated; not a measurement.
{"formula": "SrZn2As2", "space_group": "P-3m1", "property": "relaxed structure and formation energy", "method": {"name": "r²SCAN", "program": "dft", "known_error": "On compounds other than oxides and halides in our tests, it missed measured formation enthalpies by 0.06 eV per atom and volumes by 1.6% on average. Its competing phases and elements may have used any of our builds. Put on one zero, their energies agreed within 0.13 meV per atom in nine of ten, but about one magnetic run in fifty ended in another state."}, "notes": ["A learned potential took the relaxation's first steps, and DFT finished it. No distortion of lower symmetry was looked for, except any that an order of spins or orbitals brings, so the crystal may be unstable against one.", "The hull is built from a list of measured and predicted phases of these elements, in the same method. Most of those were relaxed by a learned potential and then loosely by DFT, which in a few left the potential's cell as it was.", "The formation energy is relative to fcc Sr (ferromagnetic in r²SCAN, unlike the real metal; the moments lower that metal by about 8 meV per Sr atom), hcp Zn and black As (not its usual form)."], "caution": "Some of these results are doubtful; see the notes after them.", "values": {"formation_energy_eV_per_atom": -0.815, "energy_above_hull_meV_per_atom": 0, "cohesive_energy_eV_per_atom": 2.91, "band_gap_eV": 0.72, "gap_is_direct": true, "least_direct_gap_eV": 0.72, "density_g_per_cm3": 5.47, "volume_Å3_per_atom": 22.37, "magnetic_order": "none", "dimensions_of_bonding": 3, "is_polar": false, "nearest_neighbours_Å": {"Zn–As": 2.54, "Sr–As": 3.14}, "neighbours": {"Sr": "6 As at 3.14 Å [SrAs₆ octahedron, angles 84 to 96°]", "Zn": "4 As (3 at 2.54 and 1 at 2.59 Å) and 3 Zn at 3.07 Å [ZnAs₄ tetrahedron]", "As": "4 Zn (3 at 2.54 and 1 at 2.59 Å) and 3 Sr at 3.14 Å"}, "shortest_distances_of_other_pairs_Å": {"Sr–Zn": 3.63}, "lowest_mixture_of_other_formulas": [{"formula": "Sr2Zn2As3", "space_group": "C2/m", "share_of_atoms": 0.688, "formation_energy_eV_per_atom": -0.954, "structure_is_from": "the Materials Project"}, {"formula": "Zn3As2", "space_group": "I4_1/acd", "share_of_atoms": 0.263, "formation_energy_eV_per_atom": -0.221, "structure_is_from": "the Materials Project"}, {"formula": "Sr4Zn51", "space_group": "R-3", "share_of_atoms": 0.049, "formation_energy_eV_per_atom": -0.219, "structure_is_from": "the Materials Project"}], "energy_above_that_mixture_meV_per_atom": -91}, "structure": {"cell": {"a": 4.214, "c": 7.271}, "sites": [["Sr", "1a", 0, 0, 0], ["Zn", "2d", "1/3", "2/3", 0.3713], ["As", "2d", "1/3", "2/3", 0.7278]], "relaxed_in": "r²SCAN", "before_relaxation": {"source": "a calculated one from the Materials Project", "space_group": "P-3m1", "cell": {"a": 4.216, "c": 7.271}, "sites": [["Sr", "1a", 0, 0, 0], ["Zn", "2d", "1/3", "2/3", 0.3713], ["As", "2d", "1/3", "2/3", 0.7279]]}}, "notes_on_the_results": {"notes": ["Through its 6 As, Sr shares edges with 6 Sr and 6 Zn, and corners with 12 Zn. Through its 4 As, Zn shares edges with 3 Sr and 3 Zn, and corners with 6 Sr and 6 Zn (Zn–As–Zn 112°).", "Learned potentials relaxed some other structures of this formula and put them higher, and DFT didn't calculate them, so one may still be lower. The nearest is in space group Pnma, and is estimated to lie about 30 meV per atom higher.", "The relaxed crystal is itself among the listed phases, one from the Materials Project, and the Materials Project or the COD lists a sample in its space group.", "No moments survive from a start with parallel spins.", "The band gap is direct, at Γ.", "At its size, the gap in r²SCAN is typically 20 to 40% too narrow, by our tests, and can be under half the real one."]}, "run_times": {"relaxation_and_ground_state": ["r²SCAN single point, 3 runs (5 atoms): from 7 s (375 k-points) to 8 s (576 k-points) on 4 vCPUs (AMD EPYC), summing to 23 s.", "r²SCAN relaxation (5 atoms, 196 k-points, 5 steps): 9 s on 4 vCPUs (AMD EPYC).", "r²SCAN single point with band energies, 2 runs (5 atoms, 243 k-points): 6 s (bands at 13 k-points) and 11 s (bands at 173 k-points) on 4 vCPUs (AMD EPYC).", "Together these used 3.3 vCPU-minutes."]}}